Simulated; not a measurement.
{"formula": "K2CrI4", "space_group": "I4/mmm", "property": "relaxed structure and formation energy", "method": {"name": "r²SCAN+U+rVV10 (U = 1 eV on Cr)", "program": "our DFT code", "known_error": "On oxides and halides with a U in our tests, it missed measured formation enthalpies by 0.03 eV per atom and volumes by 2% on average. Its competing phases and elements may have used any of our builds. Put on one zero, their energies agreed within 0.13 meV per atom in nine of ten, but about one magnetic run in fifty ended in another state."}, "notes": ["A learned potential took the relaxation's first steps, and DFT finished it. No distortion of lower symmetry was looked for, except any that an order of spins or orbitals brings, so the crystal may be unstable against one.", "The values with spin–orbit coupling rest on a further run, with no atom moved and the spins started along c. All the others leave it out. In our tests on six compounds, our DFT code and VASP differed by 0.01 eV per atom on average in the coupling's effect on the formation energy.", "The hull is built from a list of measured and predicted phases of these elements, in the same method. Most of those were relaxed by a learned potential and then loosely by DFT, which in a few left the potential's cell as it was.", "The energies of the metals with a U, and of O₂, F₂ and Cl₂, each have a shift that is fitted to measured formation enthalpies.", "The states at the Fermi level are averaged over about 0.1 eV.", "A label such as I1 counts that element's sites, in the structure's order.", "The formation energy is relative to bcc K, Cr's fitted energy and solid I₂.", "r²SCAN+U+rVV10 can choose the wrong magnetic order, or give one to a crystal that really has none."], "caution": "Some of these results are doubtful; see the notes after them.", "structure": {"cell": {"a": 5.689, "c": 17.152}, "sites": [["K", "4e", 0, 0, 0.3653], ["Cr", "2a", 0, 0, 0], ["I", "4c", 0, 0.5, 0], ["I", "4e", 0, 0, 0.1642]], "relaxed_in": "r²SCAN+U+rVV10 (U = 1 eV on Cr)", "before_relaxation": {"source": "a calculated one from the Alexandria database", "space_group": "I4/mmm", "cell": {"a": 5.75, "c": 17.478}, "sites": [["K", "4e", 0, 0, 0.364], ["Cr", "2a", 0, 0, 0], ["I", "4c", 0, 0.5, 0], ["I", "4e", 0, 0, 0.1611]]}}, "values": {"formation_energy_eV_per_atom": -1.153, "energy_above_hull_meV_per_atom": 59, "band_gap_eV": 0.0, "states_at_fermi_level_per_eV_per_atom": 0.1, "unenhanced_sommerfeld_coefficient_mJ_per_K2_per_mol_of_atoms": 0.25, "density_g_per_cm3": 3.82, "volume_Å3_per_atom": 39.66, "magnetic_order": "ferromagnetic", "kind_of_order_is_decided_in_this_method": false, "net_moment_μB_per_formula_unit": 4.0, "formation_energy_with_spin_orbit_eV_per_atom": -1.138, "band_gap_with_spin_orbit_eV": 0.0, "states_at_fermi_level_with_spin_orbit_per_eV_per_atom": 0.11, "dimensions_of_bonding": 3, "is_polar": false, "nearest_neighbours_Å": {"Cr–I": 2.82, "K–I": 3.45}, "neighbours": {"K": "9 I (1 at 3.45, 4 at 3.67 and 4 at 4.05 Å)", "Cr": "6 I (2 at 2.82 and 4 at 2.84 Å) [CrI₆ octahedron]", "I1": "2 Cr at 2.84 Å (180° apart) and 4 K at 3.67 Å", "I2": "1 Cr at 2.82 Å and 5 K (1 at 3.45 and 4 at 4.05 Å)"}, "lowest_mixture_of_other_formulas": [{"formula": "KI", "space_group": "Fm-3m", "share_of_atoms": 0.571, "formation_energy_eV_per_atom": -1.693, "structure_is_from": "the Materials Project"}, {"formula": "CrI2", "space_group": "C2/m", "share_of_atoms": 0.429, "formation_energy_eV_per_atom": -0.569, "structure_is_from": "the Materials Project"}], "energy_above_that_mixture_meV_per_atom": 59}, "notes_on_the_results": {"notes": ["Through its 6 I, Cr shares corners with 4 Cr (Cr–I–Cr 180°). That count leaves out K.", "Another structure of this formula, one built by analogy with a form of K₂MnI₄, in space group P2_1/m, lies 32 meV per atom above the crystal.", "The magnetic order is undecided, since the lowest states are too close to rank with confidence.", "The Cr ions lie on a symmetry axis and, by a rough count from the net moment, may have their d level partly filled, and no run started from a Jahn–Teller distortion that alternates from ion to ion. So r²SCAN+U+rVV10 could have missed a gap that needs such a distortion, or an order of the orbitals or charges.", "Occupations of the d shells' natural orbitals, out of 1 for each spin, with U = 1 eV on Cr: Cr, majority 0.99 × 3, 0.84, 0.59 and minority 0.14, 0.11, 0.04 × 3.", "The electrons with a U may settle in several states, and this is the lowest that a search found in this cell.", "Its electrons could fill whole bands, but these overlap the next by at least 1.28 eV.", "The crystal comes out as a metal with its U, which suits insulators: a U favours moments, and an order of charges or orbitals that would open a gap can be missed."]}, "run_times": {"relaxation_and_ground_state": ["The learned potential PET-OMat, first guess at the structure, which DFT may not use (7 atoms): 10 s on 4 vCPUs (AMD EPYC).", "Our DFT code, r²SCAN+U+rVV10 single point, 11 runs (spin-polarised): from 10 s (7 atoms, 32 k-points, light settings) to 30 s (14 atoms, 32 k-points, light settings) on 4 vCPUs (Intel Xeon), summing to 3.1 min.", "Our DFT code, r²SCAN+U+rVV10 single point, 3 runs (spin-polarised, light settings): from 11 s (14 atoms, 36 k-points) to 55 s (28 atoms, 64 k-points) on 16 vCPUs (Intel Xeon), summing to 84 s.", "Our DFT code, r²SCAN+U+rVV10 search for the lowest filling of the orbitals, 2 runs (7 atoms, 9 k-points, spin-polarised, light settings): 23 to 70 s each on 4 vCPUs (Intel Xeon).", "Our DFT code, r²SCAN+U+rVV10 relaxation, 3 runs (spin-polarised): from 13 s (7 atoms, 147 k-points, 5 steps) to 27 s (14 atoms, 144 k-points, 2 steps) on 16 vCPUs (Intel Xeon), summing to 64 s.", "Our DFT code, r²SCAN+U+rVV10 single point with band energies, 2 runs (7 atoms, 288 k-points, spin-polarised): 12 s (bands at 17 k-points) and 23 s (bands at 87 k-points) on 16 vCPUs (Intel Xeon).", "Our DFT code, r²SCAN+U+rVV10 single point with density of states (7 atoms, 75 k-points, 600-point k-mesh for the density of states, spin-polarised): 14 s on 16 vCPUs (Intel Xeon).", "Our DFT code, r²SCAN+U+rVV10+SOC single point with density of states (7 atoms, 75 k-points, 600-point k-mesh for the density of states): 33 s on 16 vCPUs (Intel Xeon).", "Together these used 81 vCPU-minutes."]}}